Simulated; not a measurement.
{"film": "amorphous Y₂Si₂O₇", "guest": "Au", "charge": "+1", "method": "Plane-wave PAW DFT in our DFT code, at Γ, in fixed periodic cells with one added atom of the guest. Many starts were proposed by a learned potential, and r²SCAN found every structure here, with a cutoff of 330 eV, coarse grids and a held total spin. Energies are single points at those structures, with a free spin and the program's search for lower electronic states, in r²SCAN, r²SCAN+rVV10 and PBEsol at 570 eV, and in HSE06 and DD-PBE0 at 510 eV. (The cutoffs are smooth, and the program's warnings quote their upper ends, 10% higher.) Another method may prefer another site, spin or path than r²SCAN's. DD-PBE0 is PBE0 with 1/ε∞ of exact exchange, here 0.32. A full shell with a wide gap was tested for a magnetic state only in r²SCAN. There is no spin–orbit coupling, and no thermal or zero-point term. A cell's highest filled and lowest empty Kohn–Sham levels are given where they lie at the guest, shifted for its images, which can put them outside the gap.", "cells": "The film is modelled by 5 periodic cells, with no surface, which were chosen from 8 for a low energy and a wide gap. They were quenched from the melt, with springs to keep hot anions from pairing: 5 by the learned potential NEP89, under 1 GPa, at a median of about 9 K/ps. The learned potential PET-MAD-S 1.6 then annealed each briefly and kept whichever of 210 or more local disturbances lowered it, and r²SCAN+rVV10 relaxed it to zero stress. This record uses 2 of them.", "check_against_measurements": "This film and charge haven't been checked. In the method's main check, which it missed, singly charged ions' barriers in SiO₂ and As₂Se₃ were about a quarter too low. Six looser comparisons were from 56% too low to 31% too high, and four disputed or doubtful measurements were missed by factors of 2 to 9.", "known_errors": "Cells' barriers scatter by a median 21% of their mean. A missed chain leaves a barrier too high, and a missed site too low. Searched twice as hard from another seed, 11 barriers under 2.8 eV moved by a mean of 7% (37% at worst). Higher ones are usually too high: 11 moved by a mean of 12% (39% at worst), mostly downwards. The RPA, at r²SCAN's structures, differed from 113 full shells' barriers by a mean of 4%, and VASP's r²SCAN from 14 barriers by 1%. In cells four times as large, 9 barriers at charge +1 moved by a mean of 1.4%, and 3 other saddles weren't found again. Real films have rarer and deeper traps, and other defects, than a few small cells do.", "film_alone": {"atoms_in_a_cell": {"O": 70, "Si": 20, "Y": 20}, "density_g_per_cm3": 4.04, "r²SCAN_permittivity_at_Γ_as_a_median_of_three_cells": {"static": 10.99, "optical": 3.09}, "gap_at_Γ_eV": {"r²SCAN": 4.9, "r²SCAN+rVV10": 4.79, "PBEsol": 4.26, "HSE06": 6.02, "DD-PBE0": 7.46}}, "definitions": "A cell's barrier is the highest top on the lowest chain of hops found that takes the guest from its lowest site to a site at least 10 Å away, and counts from the lowest site. The search, in r²SCAN, pulled the guest from the low sites in many directions, ran elastic bands between some of them, converged the saddles that mattered, and relaxed to both sides of each. The other methods were run only at the first site and r²SCAN's one or two highest tops, so they can miss their own highest. It's that atom's own barrier, with no field and no other defect. The charge is the whole cell's, and the barrier has no correction for its images. The film's strain energy is that of its atoms as they stand, with the guest taken away, over the untouched film. Its lasting change compares the last site with the first, each emptied and relaxed. Two of the film's atoms count as bonded up to 0.33 Å over their covalent radii's sum, unless both are Si, Ge, B or P and they share two or more N, O or C neighbours. A bond is listed as broken or made only if their distance also changes by over 0.5 Å, and a metal's contacts with metals, Si or Ge aren't listed.", "this_charge's_mean_energy_over_the_stablest_at_mid-gap_eV": {"r²SCAN": 0.0, "HSE06": 0.0}, "methods_spread_percent_of_r²SCAN's": 6, "methods_agree_on_the_cells'_order": true, "rates": {"about": "log₁₀ of the rate a second of such a move, from each method's mean barrier, with an assumed prefactor of 10¹³ a second, no field, and the film and the charge unchanged. An error of 0.2 eV is 1.5 powers of ten at 400 °C.", "100 °C": {"r²SCAN": -25.0, "r²SCAN+rVV10": -24.8, "PBEsol": -22.7, "HSE06": -24.3, "DD-PBE0": -25.0, "r²SCAN's_slowest_and_fastest_cells": [-33.2, -16.6]}, "400 °C": {"r²SCAN": -8.0, "r²SCAN+rVV10": -8.0, "PBEsol": -6.8, "HSE06": -7.7, "DD-PBE0": -8.0, "r²SCAN's_slowest_and_fastest_cells": [-12.6, -3.4]}}, "by_cell": {"cell 1": {"search": "13 paths that a learned potential proposed, 875 pulls (8 of them drawing together atoms of the film that had lost a bond) and 24 bands met 230 sites and 48 converged saddles, in 23,401 force calls, of which the last 7,594 gained little or nothing. It had gone on from a lower site that was found after it first ended.", "r²SCAN": {"lowest_site": {"film's_bonds_changed": {"broken": {"Y–O": 8, "Si–O": 1}, "made": {"Y–O": 8, "Si–O": 1}}, "neighbours_Å": "O 2.00, O 2.00", "guest's_Bader_charge_e": 0.32, "cell's_moment_μB": 0, "highest_filled_level": {"over_the_film's_valence_edge_eV": 0.23, "share_on_the_guest": 0.37}, "film's_strain_energy_eV": 1.37, "atoms_within_3.6_Å_of_the_guest_xyz": "O -1.09 -0.75 1.49; O 1.52 0.68 -1.10; O 2.33 0.56 1.65; Y 0.54 0.11 2.97; Y 2.93 -0.78 -0.14; O -0.53 0.89 -2.90; O -0.30 3.10 -0.37; Y -1.78 -2.59 0.30; O 1.84 -2.06 -1.72; Y -2.81 0.78 1.70; O -1.04 1.67 2.75; O -2.87 2.08 -0.06; Y 1.79 2.85 -1.20; O -0.91 -3.02 -1.70"}, "highest_top": {"distance_from_the_lowest_site_Å": 5.0, "film's_bonds_changed_since_then": {"broken": {"Y–O": 9, "Si–O": 1}, "made": {"Y–O": 9, "Si–O": 1}}, "neighbours_Å": "O 2.13, O 2.22, O 2.41, Y 2.78", "guest's_Bader_charge_e": 0.4, "cell's_moment_μB": 0, "highest_filled_level": {"over_the_film's_valence_edge_eV": 0.05, "share_on_the_guest": 0.41}, "lowest_empty_level": {"over_the_film's_valence_edge_eV": 3.17, "share_on_the_guest": 0.39}, "film's_strain_energy_eV": 1.72, "atoms_within_3.6_Å_of_the_guest_xyz": "O -2.05 -0.47 -0.34; O 1.00 0.32 1.95; O 1.86 1.53 -0.14; Si 2.30 0.47 1.03; O -1.46 2.22 -0.23; Si -2.34 1.04 -0.93; Y -1.10 -2.20 1.29; O -0.21 -2.70 -1.20; O 2.81 -1.04 0.57; O -1.73 0.86 -2.44; Y 0.44 2.91 -1.36; O -1.79 -0.66 2.68; O 1.06 -2.42 2.00"}, "hops": [{"top_eV": 2.22, "neighbours_at_the_top_Å": "O 2.05, O 2.27, O 2.27", "next_site_eV": 1.33, "neighbours_there_Å": "O 2.02, O 2.06, Y 3.28", "guest_moves_Å": 2.0, "film's_largest_move_Å": 1.3, "lesser_sites_passed": 5}, {"top_eV": 2.17, "neighbours_at_the_top_Å": "O 2.01, O 2.27, O 2.29, Y 2.97", "next_site_eV": 1.67, "neighbours_there_Å": "O 1.96, O 2.03, Y 2.82", "guest_moves_Å": 1.5, "film's_largest_move_Å": 2.7, "lesser_sites_passed": 1}, {"top_eV": 3.42, "neighbours_at_the_top_Å": "O 2.13, O 2.22, O 2.41, Y 2.78", "next_site_eV": 1.19, "neighbours_there_Å": "O 2.03, O 2.07, Y 3.09", "guest_moves_Å": 4.5, "film's_largest_move_Å": 1.5, "lesser_sites_passed": 2}, {"top_eV": 2.92, "neighbours_at_the_top_Å": "O 2.05, O 2.07, Y 3.12", "next_site_eV": 1.73, "neighbours_there_Å": "O 2.04, O 2.07", "guest_moves_Å": 0.3, "film's_largest_move_Å": 1.2}, {"top_eV": 2.9, "neighbours_at_the_top_Å": "O 2.04, O 2.25, O 2.50, Y 2.76", "next_site_eV": 1.64, "neighbours_there_Å": "O 2.00, O 2.10, Y 2.81", "guest_moves_Å": 3.5, "film's_largest_move_Å": 0.6, "lesser_sites_passed": 1}, {"top_eV": 2.46, "neighbours_at_the_top_Å": "O 2.03, O 2.31, Si 2.60, Y 3.15", "next_site_eV": 2.2, "neighbours_there_Å": "O 1.98, O 2.07, O 2.59", "guest_moves_Å": 1.3, "film's_largest_move_Å": 0.8}], "film's_bonds_changed_at_the_end": {"broken": {"Y–O": 12, "Si–O": 2}, "made": {"Y–O": 12, "Si–O": 2}}, "lasting_change_in_the_film_eV": -0.37}}, "cell 2": {"search": "6 paths that a learned potential proposed, 739 pulls (6 of them drawing together atoms of the film that had lost a bond) and 12 bands met 255 sites and 57 converged saddles, in 21,803 force calls, of which the last 4,135 gained little or nothing.", "r²SCAN": {"lowest_site": {"film's_bonds_changed": {"broken": {"Y–O": 21, "Si–O": 2}, "made": {"Y–O": 24, "Si–O": 3}}, "neighbours_Å": "O 1.99, O 2.01", "guest's_Bader_charge_e": 0.43, "cell's_moment_μB": 0, "highest_filled_level": {"over_the_film's_valence_edge_eV": -0.05, "share_on_the_guest": 0.57}, "film's_strain_energy_eV": 1.27, "atoms_within_3.6_Å_of_the_guest_xyz": "O 1.20 0.23 -1.57; O -1.06 -0.55 1.62; Si 1.19 -1.19 -2.38; Y 1.06 -1.05 2.53; O 1.15 -2.74 0.39; O -0.30 -1.84 -2.40; Si -2.68 -0.37 1.43; O 0.90 3.02 0.66; O -3.14 0.66 0.26; O -1.55 0.56 -2.78; O -1.53 2.26 1.75; O 0.71 1.23 2.95; O 2.83 0.59 1.79; Si -1.71 -1.05 -2.77"}, "highest_top": {"distance_from_the_lowest_site_Å": 7.6, "film's_bonds_changed_since_then": {"broken": {"Y–O": 16, "Si–O": 1}, "made": {"Y–O": 16}}, "neighbours_Å": "O 2.04, O 2.36, O 2.41, O 2.60, Y 2.81", "guest's_Bader_charge_e": 0.5, "cell's_moment_μB": 0, "highest_filled_level": {"over_the_film's_valence_edge_eV": 0.48, "share_on_the_guest": 0.57}, "lowest_empty_level": {"over_the_film's_valence_edge_eV": 4.1, "share_on_the_guest": 0.31}, "film's_strain_energy_eV": 1.68, "atoms_within_3.6_Å_of_the_guest_xyz": "O 1.14 -1.68 0.18; O -1.39 1.00 1.62; O -1.64 0.94 -1.49; O 0.45 2.51 -0.47; Y 0.26 1.37 -2.44; Si 0.19 -2.61 1.08; Si -1.96 -0.45 2.03; O -0.92 -1.79 2.04; O 0.12 -1.05 -2.82; O 1.85 1.74 1.62; O 2.36 0.18 -1.98; Y -1.75 2.71 0.32; O -3.03 -1.06 0.97; Si 1.39 3.06 0.77"}, "hops": [{"top_eV": 0.91, "top_is": "the highest point of a pull or a band, as no saddle converged", "neighbours_at_the_top_Å": "O 1.94, O 2.06, Y 3.53", "next_site_eV": 0.13, "neighbours_there_Å": "O 1.99, O 2.02", "guest_moves_Å": 0.1, "film's_largest_move_Å": 1.1, "lesser_sites_passed": 4}, {"top_eV": 1.98, "top_is": "the highest point of a pull or a band, as no saddle converged", "neighbours_at_the_top_Å": "O 2.01, O 2.10", "next_site_eV": 0.11, "neighbours_there_Å": "O 1.99, O 2.02", "guest_moves_Å": 0.0, "film's_largest_move_Å": 0.6, "lesser_sites_passed": 2}, {"top_eV": 2.01, "neighbours_at_the_top_Å": "O 2.08, O 2.17, Si 2.49, O 2.53, Y 2.78", "next_site_eV": 0.63, "neighbours_there_Å": "O 2.12, O 2.13", "guest_moves_Å": 5.3, "film's_largest_move_Å": 2.6, "lesser_sites_passed": 5}, {"top_eV": 1.53, "neighbours_at_the_top_Å": "O 2.03, O 2.38, O 2.57, Y 2.99", "next_site_eV": 0.3, "neighbours_there_Å": "O 1.99, O 2.00, Y 2.95, Si 3.05", "guest_moves_Å": 4.9, "film's_largest_move_Å": 0.9, "lesser_sites_passed": 7}, {"neighbours_at_the_top_Å": "O 2.04, O 2.36, O 2.41, O 2.60, Y 2.81", "next_site_eV": 0.95, "neighbours_there_Å": "O 2.08, O 2.09", "guest_moves_Å": 5.7, "film's_largest_move_Å": 0.7, "lesser_sites_passed": 3}, {"top_eV": 2.07, "neighbours_at_the_top_Å": "O 2.16, O 2.24, O 2.35, O 2.50, Y 2.85, Y 2.94", "next_site_eV": 0.99, "neighbours_there_Å": "O 2.01, O 2.07", "guest_moves_Å": 3.3, "film's_largest_move_Å": 0.8}], "film's_bonds_changed_at_the_end": {"broken": {"Y–O": 11, "Si–O": 1}, "made": {"Y–O": 11}}, "lasting_change_in_the_film_eV": -0.86}}}, "run_times": ["further relaxations at one charge, in r²SCAN at the searches' cutoff, in our DFT code, 2 runs (111 atoms): 67 to 82 s each on one H100.", "a stretch of the search for hops, in r²SCAN at the searches' cutoff, in our DFT code, 6 runs (111 atoms): 382 to 1,928 s each on one H100.", "searches for saddles and their ends with a learned potential, and not DFT, 6 runs (111 atoms): 171 to 501 s each on one shared H100.", "saddles from proposed paths, in r²SCAN at the searches' cutoff, in our DFT code, 3 runs (111 atoms): 58 to 206 s each on one H100.", "bands that could complete a lower chain, in r²SCAN at the searches' cutoff, in our DFT code, 2 runs (111 atoms): 32 to 61 s each on one H100.", "relaxations of the film with the guest taken out, in r²SCAN at the searches' cutoff, in our DFT code, 3 runs (110 atoms): 160 to 309 s each on 4 vCPUs (AMD EPYC 9755).", "single points in r²SCAN, with the search for lower states, in our DFT code, 9 runs (110 to 111 atoms): 73 to 601 s each on 8 vCPUs (AMD EPYC 9755).", "single points in r²SCAN, then r²SCAN+rVV10, then PBEsol, with the search for lower states, in our DFT code, 5 runs (111 atoms): 164 to 248 s each on 8 vCPUs (AMD EPYC 9755).", "single points in HSE06, then DD-PBE0, with the search for lower states, in our DFT code, 5 runs (111 atoms): 17 to 27 s each on one H100."]}